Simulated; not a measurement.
{"formula": "AgSnGeO5", "space_group": "C2/c", "property": "electric field gradients and quadrupole couplings", "method": {"name": "r²SCAN", "program": "dft", "known_error": "In our tests on 74 crystals, none a known magnet or with a U, 83 quadrupole couplings lay typically 10% from the measured ones, but small ones can be far off, and in four salts with nearly degenerate d orbitals Fe's Mössbauer splittings were mostly 1.6 to 3 times too large."}, "notes": ["The gradients are for atoms at rest. Vzz is the tensor's principal value of largest size. A coupling is the size of eQVzz/h, for the isotope's tabulated quadrupole moment Q (Stone, IAEA, INDC(NDS)-0833, 2021). A site's number counts its element's sites in the structure's order.", "Spin–orbit coupling is left out, which can move the gradients at and beside Sn. In our tests it moved some heavy elements' by next to nothing, and Bi's in Bi₂Se₃ by over half.", "The gradients are those of the magnetic state, whose order, uneven filling of the orbitals or slight distortion can give a site a gradient or an asymmetry that the structure's symmetry forbids. Where it makes a site's atoms differ, the largest is given. An NQR line leaves out the hyperfine field of that order, which would split it.", "The remaining notes are on the crystal's structure and ground state.", "r²SCAN can choose the wrong magnetic order, or give one to a crystal that really has none."], "caution": "The crystal's structure or ground state is in some doubt; see the notes after the results.", "structure": {"cell": {"a": 6.484, "b": 9.037, "c": 7.499, "beta": 113.47}, "sites": [["Ag", "4e", 0, 0.3231, 0.25], ["Sn", "4a", 0, 0, 0], ["Ge", "4e", 0, 0.6863, 0.25], ["O", "4e", 0, 0.0886, 0.25], ["O", "8f", 0.1372, 0.1957, 0.6425], ["O", "8f", 0.1783, 0.4298, 0.9305]], "relaxed_in": "r²SCAN", "starting_structure": "a calculated one from the Alexandria database"}, "values": {"sites": {"Ag": {"Vzz_1e21_V_per_m2": -7.47, "asymmetry": 0.36}, "Sn": {"Vzz_1e21_V_per_m2": 5.36, "asymmetry": 0.66}, "Ge": {"Vzz_1e21_V_per_m2": 4.64, "asymmetry": 0.03, "isotope": "73Ge", "quadrupole_coupling_size_MHz": 22.0, "highest_NQR_line_MHz": 3.66}, "O1": {"Vzz_1e21_V_per_m2": -12.8, "asymmetry": 0.11, "Vzz_axis": "at 89° to its shortest bond (to Sn)", "isotope": "17O", "quadrupole_coupling_size_MHz": 7.91, "highest_NQR_line_MHz": 2.37}, "O2": {"Vzz_1e21_V_per_m2": -10.3, "asymmetry": 0.61, "Vzz_axis": "at 84° to its shortest bond (to Ge)", "isotope": "17O", "quadrupole_coupling_size_MHz": 6.36, "highest_NQR_line_MHz": 1.79}, "O3": {"Vzz_1e21_V_per_m2": 9.96, "asymmetry": 0.31, "Vzz_axis": "at 14° to its shortest bond (to Ge)", "isotope": "17O", "quadrupole_coupling_size_MHz": 6.16, "highest_NQR_line_MHz": 1.81}}}, "ground_state": {"method": "r²SCAN", "program": "dft", "energy_above_hull_meV_per_atom": 62, "magnetic_order": "antiferromagnetic"}, "notes_on_the_results": {"notes": ["By Löwdin's projections, O1's p orbital along the axis of Vzz holds 1.89 electrons, and the two across it 1.58 each on average; O2's p orbital along the axis of Vzz holds 1.85 electrons, and the two across it 1.61 each on average; O3's p orbital along the axis of Vzz holds 1.52 electrons, and the two across it 1.79 each on average. These counts move charge from anions to cations, so they compare only between sites with like neighbours, and to about 0.03 electron. In our tests such counts followed large changes of a gradient, but not always those of about 10%.", "The remaining notes are on the crystal's structure and ground state.", "Without a U, the gap in r²SCAN of a compound with moments on an open d shell can be several times too narrow."]}, "run_times": {"this_property": ["r²SCAN single point with electric field gradients (32 atoms, 96 k-points, spin-polarised): 58 s on 16 vCPUs (Intel Xeon).", "r²SCAN single point (32 atoms, 96 k-points, spin-polarised): 48 s on 16 vCPUs (AMD EPYC).", "Together these used 28 vCPU-minutes."]}}